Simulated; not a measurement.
{"formula": "Au2Zn8Sn", "space_group": "C2/m", "property": "Bader charges", "method": {"name": "r²SCAN, with Bader's analysis of the density", "program": "our DFT code", "known_error": "In our tests on over 100 crystals, our DFT code's and VASP's mean charges of an element differed by 0.01 e in the median, and by about 0.3 e at most, in perchlorates, where our DFT code's match a calculation with all the electrons."}, "notes": ["Sites are numbered by element in the order of the structure's list, and are given only where an element's atoms differ by 0.05 e or more.", "A Bader charge is not an oxidation state: in a salt it's usually smaller, and in an alloy it also counts how the atoms share the space.", "Our own script averages the atoms' charges, and gives any maximum of the density on a bond between two like atoms of a non-metal or metalloid to those atoms.", "Electrons between the atoms, as in an electride, count as an atom's unless the density has a maximum there.", "The values leave out spin–orbit coupling.", "The remaining notes are on the crystal's structure and ground state.", "r²SCAN puts grey tin, the reference for Sn, about 0.1 eV per atom too far below white tin, the metal (against the real difference in Mehl et al., arXiv:2010.07168). So a metal's formation energy can be about 0.1 eV too high for each Sn atom, as our fit to measured intermetallics also finds, with a wide scatter. That changes its energy above the hull only where elemental Sn is a competing phase."], "values": {"mean_charges_e": {"Au": -0.87, "Zn": 0.17, "Sn": 0.41}, "charges_of_unlike_sites_e": {"Zn1": 0.33, "Zn2": 0.03, "Zn3": 0.16}, "mean_basin_volumes_Å3": {"Au": 22.7, "Zn": 14.8, "Sn": 24.0}}, "structure": {"cell": {"a": 11.431, "b": 5.422, "c": 6.086, "beta": 96.2}, "sites": [["Au", "4i", 0.2405, 0, 0.2182], ["Zn", "4i", 0.2829, 0, 0.81], ["Zn", "4i", 0.4749, 0, 0.1959], ["Zn", "8j", 0.1134, 0.2368, 0.4978], ["Sn", "2a", 0, 0, 0]], "relaxed_in": "r²SCAN", "starting_structure": "a calculated one from the Alexandria database"}, "ground_state": {"method": "r²SCAN", "program": "our DFT code", "energy_above_hull_meV_per_atom": 136, "magnetic_order": "none"}, "run_times": {"this_property": ["Our DFT code, r²SCAN single point with Bader charges (11 atoms, 480 k-points): 31 s on 16 vCPUs (Intel Xeon)."]}}